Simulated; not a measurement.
{"formula": "Zr3AlC2", "space_group": "P6_3/mmc", "property": "core-level shift in X-ray photoemission", "of": {"line": "Al 2p", "reference": "aluminium, in space group 225"}, "method": {"name": "r²SCAN without spin–orbit coupling, with a core electron lifted to the Fermi level on one atom in a supercell of 108 atoms, and the valence electrons relaxed (ΔSCF). Our own script subtracts the reference crystal's result", "program": "VASP 6.6.1", "known_error": "In our tests on 43 lines of metals it missed the measured shifts by 0.3 eV on average, and Pd's and Pt's in intermetallics were about 0.6 too high."}, "notes": ["A positive shift is a higher binding energy than the reference's. The initial-state part is from the level's depth in the ground state, and the screening part is positive where the hole is screened less well than in the reference. Satellites, vibrations and surfaces are left out.", "The level's depth is from the crystal's own cell, and the screening part from two runs of the supercell with the same settings, with the hole and without. There the hole's atom is a species of its own, and the others may have softer PAW files.", "The reference was calculated at its measured structure."], "structure": {"cell": {"a": 3.335, "c": 19.937}, "sites": [["Zr", "2a", 0, 0, 0], ["Zr", "4f", "1/3", "2/3", 0.1304], ["Al", "2b", 0, 0, 0.25], ["C", "4f", "1/3", "2/3", 0.5709]], "relaxed_in": "r²SCAN", "starting_structure": "a calculated one from the Open Quantum Materials Database"}, "values": {"binding_energy_from_the_fermi_level_eV": 71.72, "binding_energy_shift_eV": -0.98, "initial_state_part_eV": -1.02, "screening_part_eV": 0.03, "counted_from": "the Fermi level", "reference_counted_from": "the Fermi level"}, "ground_state": {"method": "r²SCAN", "program": "our DFT code", "energy_above_hull_meV_per_atom": 18, "magnetic_order": "none"}, "run_times": {"this_property": ["VASP, r²SCAN ground state with its core levels, 2 runs: 12 s (1 atom, 23×23×23 k-mesh) and 93 s (12 atoms, 675 k-points) on 16 vCPUs.", "VASP, r²SCAN ΔSCF core-level binding energy from a ground state and a core-hole run, 2 runs: 77 s (27 atoms, 4×4×4 k-mesh) and 23 min (108 atoms, 18 k-points) on 16 vCPUs.", "Together these used 6.8 vCPU-hours.", "Its runs, timed or not, include those on its reference."]}}